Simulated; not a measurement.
{"series": "Exchange of X in YX3 with HF, in the gas", "what_changes": "the ligand X", "about": "These values are gathered from the members' own records, and the series may have further members that aren't given here. A pair of members is compared in the methods that have both. The methods disagree on it if two put it in opposite orders, each by more than any stated margin, and it's otherwise too close to tell if one is within that margin. Signs are counted likewise. A percentage is null where the mean size is within the margin. Agreement between methods doesn't show that they're right.", "quantities": [{"quantity": "the reaction's enthalpy at 298 K, in kJ/mol", "methods_and_checks": ["Single points, in Gaussian bases, on PBE0-D3(BJ) structures, with shared vibrational and spin–orbit terms. CCSD(T) is in a triple-zeta basis, with MP2's correction to quadruple zeta. A member may never have been made. The check that follows covers only the members that are marked as within it. On 30 measured exchange enthalpies (nearly all the mean, per ligand, of replacing all of a centre's halides, methyls or hydrides with HF or water), ωB97M-V is off by a mean of 5 kJ/mol (11%), and passes the marks that were set beforehand."], "members": [{"member": "YCp3 (X = Cp)", "ωB97M-V": -37.4, "PBE0-D3(BJ)": -37.6, "r²SCAN-D4": -46.0, "ωB97M(2)": -33.7, "CCSD(T)": -32.0}, {"member": "Y(MeCp)3 (X = MeCp, methylcyclopentadienyl)", "ωB97M-V": -45.1, "PBE0-D3(BJ)": -44.9, "r²SCAN-D4": -56.0, "ωB97M(2)": -41.7, "CCSD(T)": -39.4}, {"member": "Y(EtCp)3 (X = EtCp, ethylcyclopentadienyl)", "ωB97M-V": -47.4, "PBE0-D3(BJ)": -47.5, "r²SCAN-D4": -59.3, "ωB97M(2)": -42.9}, {"member": "Y(iPr-fmd)3 (X = iPr-fmd, N,N'-diisopropylformamidinato)", "ωB97M-V": -16.6, "PBE0-D3(BJ)": -22.4, "r²SCAN-D4": -30.9, "ωB97M(2)": -16.2}], "agreement": {"margin": 4.0, "all methods": {"on_each_member's_sign": {"agree": 4, "disagree": 0}, "on_each_pair's_order": {"agree": 5, "disagree": 0, "too_close_to_tell": 1}}, "PBE0-D3(BJ) against ωB97M-V": {"on_each_member's_sign": {"agree": 4, "disagree": 0}, "on_each_pair's_order": {"agree": 5, "disagree": 0, "too_close_to_tell": 1}, "mean_difference": -1.47, "mean_absolute_difference_as_percent_of_the_mean_size": 4.3, "mean_absolute_difference_in_changes_between_members_as_percent_of_their_mean_size": 18.1}, "r²SCAN-D4 against ωB97M-V": {"on_each_member's_sign": {"agree": 4, "disagree": 0}, "on_each_pair's_order": {"agree": 5, "disagree": 0, "too_close_to_tell": 1}, "mean_difference": -11.4, "mean_absolute_difference_as_percent_of_the_mean_size": 31.2, "mean_absolute_difference_in_changes_between_members_as_percent_of_their_mean_size": 18.1}, "ωB97M(2) against ωB97M-V": {"on_each_member's_sign": {"agree": 4, "disagree": 0}, "on_each_pair's_order": {"agree": 5, "disagree": 0, "too_close_to_tell": 1}, "mean_difference": 3.0, "mean_absolute_difference_as_percent_of_the_mean_size": 8.2, "mean_absolute_difference_in_changes_between_members_as_percent_of_their_mean_size": 12.6}, "CCSD(T) against ωB97M-V": {"on_each_member's_sign": {"agree": 2, "disagree": 0}, "on_each_pair's_order": {"agree": 1, "disagree": 0}, "mean_difference": 5.55, "mean_absolute_difference_as_percent_of_the_mean_size": 13.5, "mean_absolute_difference_in_changes_between_members_as_percent_of_their_mean_size": 3.9}}}, {"quantity": "the saddle point's enthalpy over the separate reactants at 298 K, in kJ/mol", "methods_and_checks": ["Single points, in Gaussian bases, on PBE0-D3(BJ) structures, with shared vibrational and spin–orbit terms. CCSD(T) is in a triple-zeta basis, with MP2's correction to quadruple zeta. A member may never have been made. The check that follows covers only the members that are marked as within it. A check on 9 measured activation energies (of β-hydride elimination from alkyls of B, Al and Ga, and of the decay of SiH4, Si2H6 and GeH4) missed its marks, as only 5 gave a saddle in PBE0. With ωB97M-V added for such saddles, 9 of the same cases give one, and ωB97M-V is off by a mean of 10 kJ/mol (6.3%), and most on Si2H6, whose saddle lies under its products. Its changes between like molecules are 83% off, and too few are clear for a verdict. Any complex of the two reactants isn't calculated here. Where a Lewis acid meets a base such as NH3 or H2O, the barrier from their complex can be higher by 100 kJ/mol or more."], "members": [{"member": "YCp3 (X = Cp)", "note": "The saddle lies below the separate reactants, which first bind to each other.", "ωB97M-V": -26.1, "PBE0-D3(BJ)": -33.3, "r²SCAN-D4": -47.0, "ωB97M(2)": -20.5, "CCSD(T)": -18.1}, {"member": "Y(MeCp)3 (X = MeCp, methylcyclopentadienyl)", "note": "PBE0-D3(BJ) gave no saddle here that could be followed down to both sides, so for this barrier the structures and vibrations of the saddle and the reactants are ωB97M-V's. The saddle lies below the separate reactants, which first bind to each other.", "ωB97M-V": -33.2, "PBE0-D3(BJ)": -37.6, "r²SCAN-D4": -55.2, "ωB97M(2)": -28.3}, {"member": "Y(EtCp)3 (X = EtCp, ethylcyclopentadienyl)", "note": "The saddle lies below the separate reactants, which first bind to each other.", "ωB97M-V": -29.6, "PBE0-D3(BJ)": -35.4, "r²SCAN-D4": -48.6, "ωB97M(2)": -22.8}], "agreement": {"margin": 4.0, "all methods": {"on_each_member's_sign": {"agree": 3, "disagree": 0}, "on_each_pair's_order": {"agree": 1, "disagree": 0, "too_close_to_tell": 2}}, "PBE0-D3(BJ) against ωB97M-V": {"on_each_member's_sign": {"agree": 3, "disagree": 0}, "on_each_pair's_order": {"agree": 1, "disagree": 0, "too_close_to_tell": 2}, "mean_difference": -5.8, "mean_absolute_difference_as_percent_of_the_mean_size": 19.6, "mean_absolute_difference_in_changes_between_members_as_percent_of_their_mean_size": 39.4}, "r²SCAN-D4 against ωB97M-V": {"on_each_member's_sign": {"agree": 3, "disagree": 0}, "on_each_pair's_order": {"agree": 1, "disagree": 0, "too_close_to_tell": 2}, "mean_difference": -20.6, "mean_absolute_difference_as_percent_of_the_mean_size": 69.6, "mean_absolute_difference_in_changes_between_members_as_percent_of_their_mean_size": 42.3}, "ωB97M(2) against ωB97M-V": {"on_each_member's_sign": {"agree": 3, "disagree": 0}, "on_each_pair's_order": {"agree": 1, "disagree": 0, "too_close_to_tell": 2}, "mean_difference": 5.77, "mean_absolute_difference_as_percent_of_the_mean_size": 19.5, "mean_absolute_difference_in_changes_between_members_as_percent_of_their_mean_size": 26.8}}}]}